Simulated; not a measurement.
{"material": "amorphous SiO₂/largely crystalline HfO₂ with an oxide layer of 75% Dy and 25% Ti", "family": "dipole layers between amorphous silica and largely crystalline hafnia", "design": {"dopant": "Dy", "codopant": "Ti", "share": 25}, "added_cations_1e14_per_cm2": {"Dy": 5.44, "Ti": 1.81}, "method": "Learned potentials made this structure. NEP89 quenched the two films, and PET-MAD relaxed them, and then, with every mass set to 25 u, melted the middle of the stack at 5000 K, held it at 3200 K for 4.5 ps, cooled it to 1400 K in 9 ps and then to 100 K, and relaxed it. r²SCAN in our DFT code at 500 eV (PAW, Γ point, dipole correction) then relaxed it for up to 12 steps, towards 0.12 eV/Å. Atoms tagged 0 stayed where the potentials put them, and those tagged 2 moved as one body. The undoped stacks' and crystalline oxides' values were calculated beforehand in our DFT code, with the same PAW files. A threshold shift is the vacuum step of a blank, which is the same stack with a layer of HfO₂, less this stack's. The learned potential is poor for open 4f shells, so it melted Y in place of Dy, and only the DFT relaxation tells the two apart. There Dy is trivalent, with its 4f electrons held in the core, so their levels are left out of the gap.", "check_against_measurements": "This method missed its check: for six elements, differences between mean shifts were 0.32 V off, where 0.25 was allowed and predicting no change gives 0.44. That supports a large change's direction, and not its size. The other quantities are unchecked. Measured with Dy alone, in other stacks: about −0.25 V from a 1 nm cap, of which an unknown share reached the interface (Van Elshocht et al., Journal of Vacuum Science and Technology B 27, 209, 2009). Measured with Ti alone, in other stacks: about +0.25 V for 1 nm of its oxide (Maeng et al., Applied Physics Letters 96, 082905, 2010).", "limits": "There is no silicon channel, gate metal or fixed charge, and the layer was put at the interface by hand. The potentials have no explicit long-range electrostatics. PET-MAD's energies favour large dipoles more than r²SCAN's do, so it probably exaggerates differences between layers. The slab's free faces can set its gap. The melt's height is fixed by an assumed volume for each oxide, which the added thickness mostly repeats.", "note": "This is one small glass. Its step scatters from glass to glass by 0.6 to 1.2 V, depending on the layer, so only the mean of many is a prediction. A state's shares are as our DFT code divides it among the atoms, and another division would give other shares.", "caution": "Some of these results are doubtful; see the notes after them.", "zero_of_the_shifts": "The blank only adds HfO₂ to HfO₂, which should shift nothing, yet its vacuum step lies 0.26 ± 0.05 V from that of the stack with no layer, for an unknown cause. So the zero of these shifts is unsure by about that much, and those from the blank were mostly more negative than the measured ones. This layer's mean shift is negative from the blank and positive from the stack with no layer, so the calculation doesn't show which way it moves a threshold.", "threshold_shift_of_all_cells_V": {"mean": -0.188, "standard_error": 0.069, "cells": 127, "mean_from_the_stack_with_no_layer": 0.077}, "r2SCAN": {"vacuum_step_hafnia_less_silica_eV": -2.157, "slab_gap_eV": 3.377, "highest_filled_state_shares": {"O": 0.95, "Si": 0.03, "Hf": 0.0, "Dy": 0.01, "Ti": 0.0}, "lowest_empty_state_shares": {"O": 0.2, "Si": 0.01, "Hf": 0.04, "Dy": 0.01, "Ti": 0.74}, "threshold_shift_V": 0.768, "largest_force_left_eV_per_angstrom": 0.087, "dopants": {"Dy": {"effective_coordination_number": 5.11, "oxygen_bond_angstrom": 2.243, "share_of_its_oxygens_on_Si": 0.44, "share_of_its_oxygens_on_Hf": 0.52}, "Ti": {"effective_coordination_number": 4.53, "oxygen_bond_angstrom": 1.873, "share_of_its_oxygens_on_Si": 0.4, "share_of_its_oxygens_on_Hf": 0.6}}, "Si_O_Si_bridges": 42, "oxygens_on_one_Si": 12, "O_O_bonds": 0}, "structure_from_the_learned_potentials": {"cell_angstrom": [10.5, 10.5, 29.0], "elements": "O O O Si O O Si Si O O O O O O Si O O Si Si O O O Si O O Si Si Si Si O O O Si Si O O O O O O O O O Si O Si O O O O O O Si Si Si O Si O Si O Si O O Si O Si Si O O O O O O O Hf O O O Hf O O O Hf O O O O Hf Hf Hf O Hf Hf Hf O Hf Hf O Hf O Hf Hf O O O Hf Hf O O O O O Hf O O O Hf O O O Hf Hf O Hf O Hf Hf O O O O O O O O O Hf O O O O O O O O O Dy O Dy O O O O Dy Dy Ti Ti O Dy O O O O Dy O", "tags": "001010111011001110000110000011110101011110001100110011000111111100001100212122211211121222112121112111212212211112122212222121111112221122221212111111111111111111111", "positions_angstrom": [[1.993, 1.491, 8.78], [4.124, 2.274, 7.384], [2.536, 8.173, 12.089], [9.264, 4.665, 5.859], [8.971, 9.111, 10.055], [5.684, 2.677, 5.352], [5.018, 9.018, 9.097], [6.149, 3.947, 12.907], [7.791, 0.905, 10.095], [8.797, 4.752, 7.414], [10.029, 7.224, 11.716], [0.72, 5.816, 9.728], [2.145, 7.383, 7.844], [10.11, 0.345, 8.536], [6.374, 6.389, 9.6], [2.9, 2.332, 12.106], [3.489, 3.417, 9.719], [0.971, 0.713, 7.773], [4.201, 2.12, 5.778], [4.209, 0.537, 5.416], [8.827, 8.846, 5.869], [5.892, 2.776, 14.019], [8.665, 10.4, 9.141], [0.707, 1.694, 6.49], [6.186, 9.282, 5.848], [2.077, 8.446, 6.611], [9.853, 7.606, 6.179], [4.667, 9.713, 6.236], [4.053, 2.766, 11.122], [4.049, 6.791, 14.154], [7.826, 6.791, 10.281], [6.696, 4.947, 8.847], [0.854, 7.152, 8.808], [8.925, 3.306, 11.326], [7.365, 2.613, 7.483], [5.276, 6.317, 10.742], [4.688, 10.034, 7.825], [3.595, 8.729, 9.795], [1.527, 5.764, 12.355], [1.035, 8.34, 9.872], [6.483, 7.902, 14.328], [10.065, 7.369, 7.805], [2.804, 2.816, 5.205], [7.881, 3.848, 8.4], [5.24, 1.741, 10.675], [6.395, 0.621, 10.91], [1.689, 9.894, 7.216], [1.978, 3.761, 7.482], [9.746, 4.663, 11.636], [5.832, 7.655, 8.646], [3.549, 8.567, 5.936], [7.71, 10.076, 7.872], [5.57, 6.596, 14.61], [0.308, 5.792, 11.322], [2.926, 2.761, 8.35], [8.186, 3.61, 5.186], [1.425, 3.113, 6.096], [8.0, 8.514, 12.386], [7.936, 8.462, 13.985], [8.012, 9.954, 14.604], [8.662, 7.912, 11.059], [9.783, 2.089, 11.883], [5.891, 9.726, 10.268], [2.275, 8.996, 10.701], [9.304, 6.249, 5.442], [7.235, 2.443, 5.86], [7.643, 9.903, 6.262], [7.726, 0.898, 5.57], [8.657, 3.348, 9.71], [6.138, 5.373, 13.664], [0.268, 4.088, 5.526], [0.856, 7.983, 5.627], [8.272, 4.827, 23.761], [9.51, 8.303, 20.122], [1.728, 3.075, 23.385], [3.84, 6.421, 17.97], [8.27, 1.328, 23.757], [0.257, 10.076, 22.0], [9.643, 8.325, 22.287], [5.908, 0.784, 15.58], [3.82, 1.985, 17.617], [0.255, 3.077, 21.998], [4.649, 2.389, 15.76], [9.254, 7.767, 14.68], [6.52, 6.164, 18.729], [2.98, 10.082, 21.802], [1.168, 9.331, 16.794], [1.729, 10.076, 23.388], [1.729, 6.574, 23.381], [6.98, 6.575, 23.389], [6.646, 0.561, 12.51], [3.612, 2.966, 19.456], [4.395, 8.327, 22.284], [3.172, 10.022, 19.713], [3.023, 8.328, 23.754], [8.269, 10.157, 19.651], [8.218, 6.689, 19.559], [4.274, 8.244, 20.072], [6.976, 3.075, 23.386], [1.233, 6.475, 18.519], [8.493, 3.496, 16.205], [0.263, 2.162, 18.611], [0.58, 1.326, 23.814], [6.502, 3.571, 16.569], [3.023, 4.825, 23.752], [9.643, 1.326, 22.286], [7.556, 3.007, 19.733], [5.832, 8.329, 23.814], [5.505, 3.074, 21.996], [1.734, 8.583, 19.769], [3.819, 9.712, 17.804], [10.272, 4.518, 16.661], [2.437, 0.494, 16.861], [2.981, 6.577, 21.798], [8.779, 2.794, 18.112], [5.507, 6.577, 21.999], [4.39, 1.325, 22.286], [0.582, 4.828, 23.811], [7.08, 8.63, 19.193], [8.231, 10.076, 21.803], [6.978, 10.076, 23.386], [9.641, 4.826, 22.286], [8.273, 8.326, 23.759], [5.402, 4.962, 17.54], [0.582, 8.323, 23.812], [2.848, 6.704, 19.702], [0.297, 8.379, 18.371], [3.884, 4.256, 16.311], [9.241, 7.042, 17.713], [9.642, 1.38, 20.158], [8.592, 1.904, 15.032], [8.229, 6.576, 21.803], [0.257, 6.575, 21.992], [5.831, 4.826, 23.811], [7.002, 1.143, 19.665], [8.818, 4.827, 20.043], [4.394, 4.825, 22.282], [5.829, 1.325, 23.812], [2.976, 3.071, 21.799], [3.022, 1.327, 23.762], [3.78, 4.892, 20.157], [8.227, 3.079, 21.802], [5.687, 3.553, 19.116], [5.509, 10.077, 21.993], [7.479, 3.537, 12.103], [1.764, 0.77, 18.928], [5.399, 8.107, 17.958], [0.604, 10.024, 13.997], [9.865, 10.456, 15.743], [3.092, 1.313, 15.184], [4.815, 4.002, 11.95], [1.816, 10.459, 11.048], [0.604, 1.571, 16.725], [1.911, 5.147, 16.899], [1.146, 1.186, 12.535], [9.636, 6.25, 16.01], [7.022, 1.07, 14.242], [5.788, 6.494, 16.222], [3.698, 6.227, 12.1], [8.323, 5.27, 15.301], [4.185, 1.234, 20.239], [0.911, 6.543, 15.472], [1.734, 3.523, 18.745], [0.95, 7.871, 13.647], [9.428, 10.001, 18.004]]}, "structure_after_r2SCAN": {"cell_angstrom": [10.5, 10.5, 29.0], "elements": "O O O Si O O Si Si O O O O O O Si O O Si Si O O O Si O O Si Si Si Si O O O Si Si O O O O O O O O O Si O Si O O O O O O Si Si Si O Si O Si O Si O O Si O Si Si O O O O O O O Hf O O O Hf O O O Hf O O O O Hf Hf Hf O Hf Hf Hf O Hf Hf O Hf O Hf Hf O O O Hf Hf O O O O O Hf O O O Hf O O O Hf Hf O Hf O Hf Hf O O O O O O O O O Hf O O O O O O O O O Dy O Dy O O O O Dy Dy Ti Ti O Dy O O O O Dy O", "tags": "001010111011001110000110000011110101011110001100110011000111111100001100212122211211121222112121112111212212211112122212222121111112221122221212111111111111111111111", "positions_angstrom": [[1.993, 1.491, 8.78], [4.124, 2.274, 7.384], [2.6, 8.06, 12.056], [9.264, 4.665, 5.859], [9.0, 9.101, 10.052], [5.684, 2.677, 5.352], [5.034, 8.949, 9.032], [6.208, 3.803, 12.802], [7.796, 0.885, 10.086], [8.797, 4.752, 7.414], [10.032, 7.155, 11.653], [0.703, 5.778, 9.666], [2.145, 7.383, 7.844], [10.11, 0.345, 8.536], [6.396, 6.364, 9.524], [2.976, 2.333, 12.131], [3.475, 3.421, 9.718], [0.971, 0.713, 7.773], [4.201, 2.12, 5.778], [4.209, 0.537, 5.416], [8.827, 8.846, 5.869], [5.858, 2.629, 13.885], [8.675, 10.384, 9.131], [0.707, 1.694, 6.49], [6.186, 9.282, 5.848], [2.077, 8.446, 6.611], [9.853, 7.606, 6.179], [4.667, 9.713, 6.236], [4.079, 2.712, 11.068], [4.055, 6.524, 14.07], [7.89, 6.744, 10.113], [6.668, 4.894, 8.828], [0.854, 7.152, 8.808], [8.997, 3.199, 11.265], [7.365, 2.613, 7.483], [5.348, 6.339, 10.711], [4.688, 10.034, 7.825], [3.637, 8.609, 9.749], [1.537, 5.669, 12.249], [1.066, 8.318, 9.895], [6.432, 7.746, 14.277], [10.065, 7.369, 7.805], [2.804, 2.816, 5.205], [7.881, 3.848, 8.4], [5.206, 1.644, 10.583], [6.375, 0.545, 10.819], [1.689, 9.894, 7.216], [1.978, 3.761, 7.482], [9.728, 4.603, 11.615], [5.841, 7.598, 8.544], [3.549, 8.567, 5.936], [7.71, 10.076, 7.872], [5.587, 6.385, 14.501], [0.295, 5.711, 11.25], [2.926, 2.761, 8.35], [8.186, 3.61, 5.186], [1.425, 3.113, 6.096], [7.901, 8.332, 12.281], [7.879, 8.284, 13.873], [7.944, 9.78, 14.472], [8.674, 7.84, 10.969], [9.927, 2.014, 11.776], [5.932, 9.636, 10.188], [2.36, 8.925, 10.689], [9.304, 6.249, 5.442], [7.235, 2.443, 5.86], [7.643, 9.903, 6.262], [7.726, 0.898, 5.57], [8.701, 3.311, 9.665], [6.231, 5.233, 13.54], [0.268, 4.088, 5.526], [0.856, 7.983, 5.627], [8.196, 4.525, 23.504], [9.46, 8.013, 19.883], [1.651, 2.772, 23.128], [3.763, 6.166, 17.723], [8.193, 1.026, 23.5], [0.18, 9.774, 21.743], [9.566, 8.023, 22.03], [5.881, 0.62, 15.462], [3.741, 1.639, 17.352], [0.178, 2.775, 21.741], [4.556, 2.134, 15.517], [9.226, 7.637, 14.561], [6.423, 5.878, 18.624], [2.903, 9.78, 21.545], [1.11, 9.016, 16.535], [1.652, 9.773, 23.131], [1.652, 6.272, 23.124], [6.903, 6.273, 23.132], [6.582, 0.413, 12.416], [3.579, 2.653, 19.178], [4.318, 8.025, 22.027], [3.101, 9.731, 19.445], [2.946, 8.025, 23.497], [8.221, 9.856, 19.401], [8.168, 6.39, 19.32], [4.215, 7.953, 19.826], [6.899, 2.773, 23.129], [1.166, 6.178, 18.298], [8.481, 3.284, 15.964], [0.233, 1.867, 18.359], [0.503, 1.024, 23.557], [6.537, 3.427, 16.384], [2.946, 4.523, 23.495], [9.566, 1.023, 22.029], [7.542, 2.683, 19.458], [5.755, 8.027, 23.557], [5.428, 2.772, 21.739], [1.679, 8.283, 19.515], [3.75, 9.408, 17.548], [10.23, 4.293, 16.476], [2.38, 0.184, 16.571], [2.905, 6.275, 21.541], [8.762, 2.484, 17.841], [5.43, 6.275, 21.742], [4.313, 1.023, 22.029], [0.505, 4.526, 23.554], [7.045, 8.344, 18.933], [8.154, 9.774, 21.546], [6.901, 9.774, 23.129], [9.564, 4.524, 22.03], [8.196, 8.023, 23.502], [5.363, 4.688, 17.387], [0.505, 8.021, 23.555], [2.791, 6.415, 19.452], [0.243, 8.085, 18.13], [3.847, 3.965, 16.178], [9.178, 6.762, 17.489], [9.575, 1.107, 19.912], [8.597, 1.696, 14.814], [8.153, 6.274, 21.546], [0.18, 6.273, 21.735], [5.754, 4.523, 23.554], [6.956, 0.838, 19.423], [8.787, 4.524, 19.789], [4.317, 4.523, 22.025], [5.752, 1.023, 23.555], [2.899, 2.769, 21.542], [2.945, 1.025, 23.505], [3.746, 4.595, 19.875], [8.15, 2.777, 21.545], [5.645, 3.201, 18.868], [5.432, 9.774, 21.736], [7.549, 3.325, 12.064], [1.68, 0.439, 18.665], [5.333, 7.83, 17.742], [0.622, 9.873, 13.864], [9.813, 10.213, 15.548], [3.035, 1.045, 14.894], [4.919, 3.94, 11.809], [2.02, 10.414, 11.056], [0.599, 1.309, 16.471], [1.874, 4.899, 16.674], [1.257, 1.105, 12.538], [9.619, 6.007, 15.773], [7.0, 0.901, 14.111], [5.822, 6.227, 16.101], [3.712, 6.1, 11.984], [8.382, 5.027, 14.976], [4.112, 0.931, 19.984], [0.889, 6.294, 15.258], [1.698, 3.221, 18.49], [0.965, 7.733, 13.539], [9.402, 9.726, 17.774]]}, "notes_on_the_results": {"known_limit": "Where our DFT code holds a lanthanide's 4f shell in the core, it uses pslibrary's PAW files with an added f projector. That projector was set by agreement with VASP, so a repeat in VASP isn't wholly independent. "}, "run_times": ["melt and quench of 2 cells with the learned potential PET-MAD, 64 runs (165 atoms): 1,990 to 5,839 s each on 4 vCPUs (AMD EPYC, Intel Xeon).", "r²SCAN relaxation in our DFT code, 128 runs (165 atoms): 114 to 1,464 s each on 16 vCPUs (AMD EPYC, Intel Xeon).", "HSE06 single point in our DFT code, 4 runs (165 atoms): 517 to 882 s each on 16 vCPUs (AMD EPYC)."]}